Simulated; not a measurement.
{"series": "Ions by the loss of H from MH3(NMe3), in the gas", "what_changes": "the central atom, M", "about": "These values are gathered from the members' own records, and the series may have further members that aren't given here. A pair of members is compared in the methods that have both. The methods disagree on it if two put it in opposite orders, each by more than any stated margin, and it's otherwise too close to tell if one is within that margin. Signs are counted likewise. A percentage is null where the mean size is within the margin. Agreement between methods doesn't show that they're right.", "quantities": [{"quantity": "the threshold at 0 K of dissociative attachment, with the electron on what is lost, in eV", "methods_and_checks": ["A threshold is the least energy that an electron has to bring for the parts at rest, with no barrier or resonance calculated, and a negative one means that the step gives out energy. Single points in PySCF, in a triple-zeta basis with diffuse functions (quadruple zeta for CCSD(T)), on ωB97X-D3(BJ) structures, with a shared spin–orbit shift and, unless the value is vertical, zero-point energy. A member may never have been made. Each ion has the lowest form that any start reached. Other isomers weren't searched for, and may lie lower. Thresholds of attachment aren't checked against measurements."], "members": [{"member": "e⁻ + BH3(NMe3) → BH2(NMe3) + H⁻", "ωB97M-V": 3.63, "PBE0-D3(BJ)": 3.57, "r²SCAN-D4": 3.43, "B2GP-PLYP-D3(BJ)": 3.76, "CCSD(T)": 3.61}, {"member": "e⁻ + AlH3(NMe3) → AlH2(NMe3) + H⁻", "ωB97M-V": 3.11, "PBE0-D3(BJ)": 2.96, "r²SCAN-D4": 2.9, "B2GP-PLYP-D3(BJ)": 3.19, "CCSD(T)": 3.04}, {"member": "e⁻ + GaH3(NMe3) → GaH2(NMe3) + H⁻", "ωB97M-V": 2.81, "PBE0-D3(BJ)": 2.84, "r²SCAN-D4": 2.77, "B2GP-PLYP-D3(BJ)": 3.0, "CCSD(T)": 2.87}, {"member": "e⁻ + InH3(NMe3) → InH2(NMe3) + H⁻", "ωB97M-V": 2.45, "PBE0-D3(BJ)": 2.47, "r²SCAN-D4": 2.39, "B2GP-PLYP-D3(BJ)": 2.6, "CCSD(T)": 2.47}], "agreement": {"margin": 0.05, "all methods": {"on_each_member's_sign": {"agree": 4, "disagree": 0}, "on_each_pair's_order": {"agree": 6, "disagree": 0}}, "PBE0-D3(BJ) against ωB97M-V": {"on_each_member's_sign": {"agree": 4, "disagree": 0}, "on_each_pair's_order": {"agree": 6, "disagree": 0}, "mean_difference": -0.04, "mean_absolute_difference_as_percent_of_the_mean_size": 2.2, "mean_absolute_difference_in_changes_between_members_as_percent_of_their_mean_size": 16.1}, "r²SCAN-D4 against ωB97M-V": {"on_each_member's_sign": {"agree": 4, "disagree": 0}, "on_each_pair's_order": {"agree": 6, "disagree": 0}, "mean_difference": -0.127, "mean_absolute_difference_as_percent_of_the_mean_size": 4.2, "mean_absolute_difference_in_changes_between_members_as_percent_of_their_mean_size": 16.9}, "B2GP-PLYP-D3(BJ) against ωB97M-V": {"on_each_member's_sign": {"agree": 4, "disagree": 0}, "on_each_pair's_order": {"agree": 6, "disagree": 0}, "mean_difference": 0.137, "mean_absolute_difference_as_percent_of_the_mean_size": 4.6, "mean_absolute_difference_in_changes_between_members_as_percent_of_their_mean_size": 9.1}, "CCSD(T) against ωB97M-V": {"on_each_member's_sign": {"agree": 4, "disagree": 0}, "on_each_pair's_order": {"agree": 6, "disagree": 0}, "mean_difference": -0.0025, "mean_absolute_difference_as_percent_of_the_mean_size": 1.4, "mean_absolute_difference_in_changes_between_members_as_percent_of_their_mean_size": 11.2}}}, {"quantity": "the threshold at 0 K of dissociative ionisation, in eV", "methods_and_checks": ["A threshold is the least energy that an electron has to bring for the parts at rest, with no barrier or resonance calculated, and a negative one means that the step gives out energy. Single points in PySCF, in a triple-zeta basis with diffuse functions (quadruple zeta for CCSD(T)), on ωB97X-D3(BJ) structures, with a shared spin–orbit shift and, unless the value is vertical, zero-point energy. A member may never have been made. Each ion has the lowest form that any start reached. Other isomers weren't searched for, and may lie lower. The check that follows covers only the members that are marked as within it. On 16 measured thresholds of dissociative ionisation (of halomethanes, three hydrides and three carbonyls), ωB97M-V is off by a mean of 0.25 eV (2.1%), which passes the limit of 3% that was set beforehand, as do its trends."], "members": [{"member": "e⁻ + BH3(NMe3) → BH2(NMe3)⁺ + H + 2 e⁻", "ωB97M-V": 9.44, "PBE0-D3(BJ)": 9.41, "r²SCAN-D4": 9.47, "B2GP-PLYP-D3(BJ)": 9.31, "CCSD(T)": 9.47}, {"member": "e⁻ + AlH3(NMe3) → AlH2(NMe3)⁺ + H + 2 e⁻", "ωB97M-V": 8.94, "PBE0-D3(BJ)": 8.86, "r²SCAN-D4": 8.96, "B2GP-PLYP-D3(BJ)": 8.84, "CCSD(T)": 8.99}, {"member": "e⁻ + GaH3(NMe3) → GaH2(NMe3)⁺ + H + 2 e⁻", "ωB97M-V": 8.85, "PBE0-D3(BJ)": 8.75, "r²SCAN-D4": 8.89, "B2GP-PLYP-D3(BJ)": 8.74, "CCSD(T)": 8.89}, {"member": "e⁻ + InH3(NMe3) → InH2(NMe3)⁺ + H + 2 e⁻", "ωB97M-V": 8.61, "PBE0-D3(BJ)": 8.47, "r²SCAN-D4": 8.58, "B2GP-PLYP-D3(BJ)": 8.45, "CCSD(T)": 8.61}], "agreement": {"margin": 0.05, "all methods": {"on_each_member's_sign": {"agree": 4, "disagree": 0}, "on_each_pair's_order": {"agree": 6, "disagree": 0}}, "PBE0-D3(BJ) against ωB97M-V": {"on_each_member's_sign": {"agree": 4, "disagree": 0}, "on_each_pair's_order": {"agree": 6, "disagree": 0}, "mean_difference": -0.0875, "mean_absolute_difference_as_percent_of_the_mean_size": 1.0, "mean_absolute_difference_in_changes_between_members_as_percent_of_their_mean_size": 13.6}, "r²SCAN-D4 against ωB97M-V": {"on_each_member's_sign": {"agree": 4, "disagree": 0}, "on_each_pair's_order": {"agree": 6, "disagree": 0}, "mean_difference": 0.015, "mean_absolute_difference_as_percent_of_the_mean_size": 0.3, "mean_absolute_difference_in_changes_between_members_as_percent_of_their_mean_size": 8.5}, "B2GP-PLYP-D3(BJ) against ωB97M-V": {"on_each_member's_sign": {"agree": 4, "disagree": 0}, "on_each_pair's_order": {"agree": 6, "disagree": 0}, "mean_difference": -0.125, "mean_absolute_difference_as_percent_of_the_mean_size": 1.4, "mean_absolute_difference_in_changes_between_members_as_percent_of_their_mean_size": 7.8}, "CCSD(T) against ωB97M-V": {"on_each_member's_sign": {"agree": 4, "disagree": 0}, "on_each_pair's_order": {"agree": 6, "disagree": 0}, "mean_difference": 0.03, "mean_absolute_difference_as_percent_of_the_mean_size": 0.3, "mean_absolute_difference_in_changes_between_members_as_percent_of_their_mean_size": 6.2}}}, {"quantity": "the threshold at 0 K of dissociative attachment, with the electron on what remains, in eV", "methods_and_checks": ["A threshold is the least energy that an electron has to bring for the parts at rest, with no barrier or resonance calculated, and a negative one means that the step gives out energy. Single points in PySCF, in a triple-zeta basis with diffuse functions (quadruple zeta for CCSD(T)), on ωB97X-D3(BJ) structures, with a shared spin–orbit shift and, unless the value is vertical, zero-point energy. A member may never have been made. Each ion has the lowest form that any start reached. Other isomers weren't searched for, and may lie lower. Thresholds of attachment aren't checked against measurements."], "members": [{"member": "e⁻ + AlH3(NMe3) → AlH2(NMe3)⁻ + H", "note": "In ωB97M-V the form found of AlH2(NMe3)⁻ lies 1.20 eV above AlH(NMe2)⁻ and CH4, which were calculated separately, so it's at best metastable, and a loose complex of those would be lower.", "ωB97M-V": 3.51, "PBE0-D3(BJ)": 3.36, "r²SCAN-D4": 3.45, "B2GP-PLYP-D3(BJ)": 3.59, "CCSD(T)": 3.51}, {"member": "e⁻ + GaH3(NMe3) → GaH2(NMe3)⁻ + H", "note": "In ωB97M-V the form found of GaH2(NMe3)⁻ lies 1.00 eV above GaH(NMe2)⁻ and CH4, which were calculated separately, so it's at best metastable, and a loose complex of those would be lower.", "ωB97M-V": 3.01, "PBE0-D3(BJ)": 2.94, "r²SCAN-D4": 3.01, "B2GP-PLYP-D3(BJ)": 3.11, "CCSD(T)": 3.11}, {"member": "e⁻ + InH3(NMe3) → InH2(NMe3)⁻ + H", "note": "In ωB97M-V the form found of InH2(NMe3)⁻ lies 0.79 eV above InH(NMe2)⁻ and CH4, which were calculated separately, so it's at best metastable, and a loose complex of those would be lower.", "ωB97M-V": 2.33, "PBE0-D3(BJ)": 2.21, "r²SCAN-D4": 2.24, "B2GP-PLYP-D3(BJ)": 2.3, "CCSD(T)": 2.32}], "agreement": {"margin": 0.05, "all methods": {"on_each_member's_sign": {"agree": 3, "disagree": 0}, "on_each_pair's_order": {"agree": 3, "disagree": 0}}, "PBE0-D3(BJ) against ωB97M-V": {"on_each_member's_sign": {"agree": 3, "disagree": 0}, "on_each_pair's_order": {"agree": 3, "disagree": 0}, "mean_difference": -0.113, "mean_absolute_difference_as_percent_of_the_mean_size": 3.8, "mean_absolute_difference_in_changes_between_members_as_percent_of_their_mean_size": 6.8}, "r²SCAN-D4 against ωB97M-V": {"on_each_member's_sign": {"agree": 3, "disagree": 0}, "on_each_pair's_order": {"agree": 3, "disagree": 0}, "mean_difference": -0.05, "mean_absolute_difference_as_percent_of_the_mean_size": 1.7, "mean_absolute_difference_in_changes_between_members_as_percent_of_their_mean_size": 7.6}, "B2GP-PLYP-D3(BJ) against ωB97M-V": {"on_each_member's_sign": {"agree": 3, "disagree": 0}, "on_each_pair's_order": {"agree": 3, "disagree": 0}, "mean_difference": 0.05, "mean_absolute_difference_as_percent_of_the_mean_size": 2.4, "mean_absolute_difference_in_changes_between_members_as_percent_of_their_mean_size": 11.0}, "CCSD(T) against ωB97M-V": {"on_each_member's_sign": {"agree": 3, "disagree": 0}, "on_each_pair's_order": {"agree": 3, "disagree": 0}, "mean_difference": 0.03, "mean_absolute_difference_as_percent_of_the_mean_size": 1.2, "mean_absolute_difference_in_changes_between_members_as_percent_of_their_mean_size": 9.3}}}]}